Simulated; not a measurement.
{"formula": "PbCe2Si2S8", "space_group": "Cc", "property": "electric field gradients and quadrupole couplings", "method": {"name": "r²SCAN", "program": "dft", "known_error": "In our tests on 74 crystals, none a known magnet or with a U, 83 quadrupole couplings lay typically 10% from the measured ones, but small ones can be far off, and in four salts with nearly degenerate d orbitals Fe's Mössbauer splittings were mostly 1.6 to 3 times too large."}, "notes": ["The gradients are for atoms at rest. Vzz is the tensor's principal value of largest size. A coupling is the size of eQVzz/h, for the isotope's tabulated quadrupole moment Q (Stone, IAEA, INDC(NDS)-0833, 2021). A site's number counts its element's sites in the structure's order.", "Spin–orbit coupling is left out, which can move the gradients at and beside Pb and Ce. In our tests it moved some heavy elements' by next to nothing, and Bi's in Bi₂Se₃ by over half.", "We haven't compared a gradient at Pb with measurement, so the known error doesn't cover it.", "The gradients are those of the magnetic state, whose order, uneven filling of the orbitals or slight distortion can give a site a gradient or an asymmetry that the structure's symmetry forbids. Where it makes a site's atoms differ, the largest is given. An NQR line leaves out the hyperfine field of that order, which would split it.", "The remaining notes are on the crystal's structure and ground state.", "r²SCAN leaves the 4f electron of trivalent Ce at the Fermi level, which can make an insulator a metal. A partly filled 4f shell has several states in r²SCAN, and a calculation can end in one that is up to 0.1 eV per atom above the lowest.", "r²SCAN can choose the wrong magnetic order, or give one to a crystal that really has none."], "caution": "The crystal's structure or ground state is in some doubt; see the notes after the results.", "structure": {"cell": {"a": 15.552, "b": 9.143, "c": 10.237, "beta": 118.94}, "sites": [["Pb", "4a", 0, 0.0816, 0], ["Ce", "4a", 0.1644, 0.4398, 0.4885], ["Ce", "4a", 0.3197, 0.0969, 0.9928], ["Si", "4a", 0.074, 0.2653, 0.722], ["Si", "4a", 0.2522, 0.2381, 0.263], ["S", "4a", 0.092, 0.0557, 0.8196], ["S", "4a", 0.109, 0.3259, 0.1764], ["S", "4a", 0.2192, 0.3484, 0.7981], ["S", "4a", 0.2508, 0.0187, 0.1949], ["S", "4a", 0.3215, 0.2404, 0.5003], ["S", "4a", 0.327, 0.3677, 0.1768], ["S", "4a", 0.4947, 0.0941, 0.289], ["S", "4a", 0.4981, 0.2365, 0.9844]], "relaxed_in": "r²SCAN", "starting_structure": "a guess, made by putting other elements into another crystal's structure, and relaxing or resizing it with learned potentials"}, "values": {"sites": {"Pb": {"Vzz_1e21_V_per_m2": 19.4, "asymmetry": 0.54}, "Ce1": {"Vzz_1e21_V_per_m2": null}, "Ce2": {"Vzz_1e21_V_per_m2": null}, "Si1": {"Vzz_1e21_V_per_m2": 0.81, "asymmetry": 0.7}, "Si2": {"Vzz_1e21_V_per_m2": -0.38, "asymmetry": 0.5}, "S1": {"Vzz_1e21_V_per_m2": 7.88, "asymmetry": 0.38, "Vzz_axis": "towards a neighbouring Si", "isotope": "33S", "quadrupole_coupling_size_MHz": 13.2, "highest_NQR_line_MHz": 6.77}, "S2": {"Vzz_1e21_V_per_m2": 7.36, "asymmetry": 0.61, "Vzz_axis": "towards a neighbouring Si", "isotope": "33S", "quadrupole_coupling_size_MHz": 12.3, "highest_NQR_line_MHz": 6.54}, "S3": {"Vzz_1e21_V_per_m2": 8.38, "asymmetry": 0.25, "Vzz_axis": "towards a neighbouring Si", "isotope": "33S", "quadrupole_coupling_size_MHz": 14.1, "highest_NQR_line_MHz": 7.1}, "S4": {"Vzz_1e21_V_per_m2": 9.22, "asymmetry": 0.29, "Vzz_axis": "towards a neighbouring Si", "isotope": "33S", "quadrupole_coupling_size_MHz": 15.5, "highest_NQR_line_MHz": 7.84}, "S5": {"Vzz_1e21_V_per_m2": 7.58, "asymmetry": 0.12, "Vzz_axis": "towards a neighbouring Si", "isotope": "33S", "quadrupole_coupling_size_MHz": 12.7, "highest_NQR_line_MHz": 6.38}, "S6": {"Vzz_1e21_V_per_m2": 8.36, "asymmetry": 0.41, "Vzz_axis": "towards a neighbouring Si", "isotope": "33S", "quadrupole_coupling_size_MHz": 14.0, "highest_NQR_line_MHz": 7.21}, "S7": {"Vzz_1e21_V_per_m2": 9.57, "asymmetry": 0.43, "Vzz_axis": "towards a neighbouring Si", "isotope": "33S", "quadrupole_coupling_size_MHz": 16.1, "highest_NQR_line_MHz": 8.27}, "S8": {"Vzz_1e21_V_per_m2": 7.58, "asymmetry": 0.15, "Vzz_axis": "towards a neighbouring Si", "isotope": "33S", "quadrupole_coupling_size_MHz": 12.7, "highest_NQR_line_MHz": 6.38}}}, "ground_state": {"method": "r²SCAN", "program": "dft", "energy_above_hull_meV_per_atom": 0, "magnetic_order": "antiferromagnetic", "kind_of_order_is_decided_in_this_method": false}, "notes_on_the_results": {"notes": ["In 10²¹ V/m², Vzz comes out as −8.63 (asymmetry 0.67) at Ce1 and −10.5 (asymmetry 0.68) at Ce2. That isn't given as a value, since the f shell may be partly filled, and this calculation can't be relied on for which of its orbitals are filled.", "The remaining notes are on the crystal's structure and ground state.", "The magnetic order is undecided, since the lowest states are too close to rank with confidence.", "Beside the open 4f shell of trivalent Ce, the gap in r²SCAN usually opens at the 4f levels, and one of this size was typically a third of HSE06's in our tests."]}, "run_times": {"this_property": ["r²SCAN single point with electric field gradients, 3 runs (26 atoms, 60 k-points, spin-polarised): 19 to 46 min each on 16 vCPUs (Intel Xeon), summing to 1.7 h.", "r²SCAN single point (26 atoms, 60 k-points, spin-polarised): 36 min on 16 vCPUs (Intel Xeon).", "Together these used 37 vCPU-hours."]}}